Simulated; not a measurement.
{"formula": "Ag2PuCl6", "space_group": "P2_1/c", "property": "effective masses", "method": {"name": "r²SCAN+rVV10 without spin–orbit coupling or phonons, as the bare bands' conductivity masses, averaged over each edge's carriers at 300 K", "program": "The DFT code and BoltzTraP2 26.3.1"}, "notes": ["A carrier's mass is the harmonic mean over directions.", "The distance to the next band is the least at one k-point, among the states within 0.1 eV of the edge.", "A density-of-states mass is that of one band with both spins which would hold as many carriers.", "The moments are held in their order, which a real crystal may have lost at 300 K. Another order, even of nearly the same energy, can halve or double a heavy mass.", "In reality an actinide's 5f bands are much changed by spin–orbit coupling and by correlation, which are left out, so the figures for any edge that is made of them are only a rough guide.", "Coordinates of k are in the reciprocal axes of the conventional cell.", "The remaining notes are on the crystal's structure and ground state.", "A partly filled 5f shell has several states in r²SCAN, and a calculation can end in one that is up to 0.1 eV per atom above the lowest, with another gap and another ranking of the magnetic orders.", "r²SCAN puts the filled 5f levels of plutonium too high and the empty ones too low, so the real gap may be much wider than r²SCAN's, as it was by 1.5 to 2 eV in our tests of three dioxides.", "The ground state's two gaps alone don't show whether spin–orbit coupling has inverted the bands.", "r²SCAN+rVV10 can choose the wrong magnetic order, or give one to a crystal that really has none."], "caution": "Some of these results are doubtful; see the notes after them.", "structure": {"cell": {"a": 6.617, "b": 6.066, "c": 13.145, "beta": 119.07}, "sites": [["Ag", "4e", 0.3277, 0.0024, 0.8318], ["Pu", "2a", 0, 0, 0], ["Cl", "4e", 0.0007, 0.2534, 0.8388], ["Cl", "4e", 0.3227, 0.7458, 1.0017], ["Cl", "4e", 0.3272, 0.2377, 0.1636]], "relaxed_in": "r²SCAN+rVV10", "starting_structure": "a calculated one from the Alexandria database"}, "values": {"electron_mass_mₑ": 21, "electron_masses_by_direction_mₑ": {"normal to the ab plane": 12, "along b": 24, "along a": 48}, "electron_density_of_states_mass_mₑ": 8.3, "effective_density_of_conduction_states_at_300_K_per_cm3": 6e+20, "conduction_bottom_at": "zone-boundary point k = (0.5, 0, 0)", "distance_to_the_next_conduction_band_of_its_spin_eV": 0.0, "distance_to_the_conduction_bottom_of_the_other_spin_eV": 1.26, "hole_mass_mₑ": 3.7, "hole_masses_by_direction_mₑ": {"at 7° from a": 2.0, "at 7° from the normal to the ab plane": 6.2, "along b": 6.7}, "hole_density_of_states_mass_mₑ": 5.5, "effective_density_of_valence_states_at_300_K_per_cm3": 3.3e+20, "valence_top_at": "Γ", "distance_to_the_next_valence_band_of_its_spin_eV": 0.0, "distance_to_the_valence_top_of_the_other_spin_eV": 0.04}, "ground_state": {"method": "r²SCAN+rVV10", "program": "dft", "energy_above_hull_meV_per_atom": 10, "magnetic_order": "ferromagnetic"}, "notes_on_the_results": {"notes": ["HSE06 puts the valence top near k = (0.32, 0, −0.28), so the holes' masses may differ from these.", "The gap of these bands, 0.44 eV, is well under HSE06's, 1.41, so their edges may be other states than the real ones, or have other shapes.", "The remaining notes are on the crystal's structure and ground state.", "The crystal's relaxation moved far from the starting structure.", "The ground state's moments on plutonium are the spins alone, without the orbital moments that spin–orbit coupling brings. The real moments on plutonium, and their order, may be quite different, or they may vanish."], "on_the_method": {"known_error": "We have no test on magnets or on bands as narrow as its electrons' and holes', whose masses depend strongly on the functional, and whose real carriers often hop as small polarons."}}, "run_times": {"this_property": ["r²SCAN+rVV10 single point with band energies, 8 runs (18 atoms, 96 k-points, spin-polarised): from 2.3 min (bands at 39 k-points) to 4.7 min (bands at 277 k-points) on 16 vCPUs (Intel Xeon), summing to 29 min.", "BoltzTraP2, band interpolation and Boltzmann transport (18 atoms, 16 bands, 697 irreducible k-points): 21 s on 4 vCPUs (Intel Xeon).", "Together these used 7.8 vCPU-hours."]}}